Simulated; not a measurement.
{"formula": "NaTlRaO3", "space_group": "C2/c", "property": "electric field gradients and quadrupole couplings", "method": {"name": "r²SCAN", "program": "dft", "known_error": "In our tests on 74 crystals, 83 quadrupole couplings of various elements lay typically 10% from the measured ones, and within 25% four times in five, though small ones can be far off."}, "notes": ["The gradients are for atoms at rest. Vzz is the tensor's principal value of largest size. A coupling is the size of eQVzz/h, for the isotope's tabulated quadrupole moment Q (Stone, IAEA, INDC(NDS)-0833, 2021). A site's number counts its element's sites in the structure's order.", "Spin–orbit coupling is left out, which can move the gradients at and beside Tl. In our tests it moved some heavy elements' by next to nothing, and Bi's in Bi₂Se₃ by over half.", "We haven't compared a gradient at Tl and Ra with measurement, so the known error doesn't cover it.", "The remaining notes are on the crystal's structure and ground state.", "Nearly all the compounds of Ra from which the hull is built are copies of like elements' compounds, so a missing competing phase is likelier than usual.", "The gap in r²SCAN is typically 20 to 30% too narrow, by our tests."], "caution": "Some of these results are doubtful; see the notes after them.", "structure": {"cell": {"a": 5.938, "b": 11.818, "c": 5.96, "beta": 103.17}, "sites": [["Na", "4e", 0, 0.0614, 0.25], ["Tl", "4e", 0, 0.4402, 0.25], ["Ra", "4e", 0, 0.7547, 0.25], ["O", "4e", 0, 0.2578, 0.25], ["O", "8f", 0.2338, 0.4425, 0.9899]], "relaxed_in": "r²SCAN", "starting_structure": "a guess, made by putting other elements into another crystal's structure, with its cell estimated from like compounds, by learned potentials and a fit to DFT's volumes"}, "values": {"sites": {"Na": {"Vzz_1e21_V_per_m2": -0.7, "asymmetry": 0.99, "isotope": "23Na", "quadrupole_coupling_size_MHz": 1.75, "highest_NQR_line_MHz": 1.01}, "Tl": {"Vzz_1e21_V_per_m2": -17.2, "asymmetry": 0.86}, "Ra": {"Vzz_1e21_V_per_m2": 7.38, "asymmetry": 0.51}, "O1": {"Vzz_1e21_V_per_m2": 10.3, "asymmetry": 0.13, "isotope": "17O", "quadrupole_coupling_size_MHz": 6.35, "highest_NQR_line_MHz": 1.9}, "O2": {"Vzz_1e21_V_per_m2": -6.41, "asymmetry": 0.67, "isotope": "17O", "quadrupole_coupling_size_MHz": 3.97, "highest_NQR_line_MHz": 1.11}}}, "ground_state": {"method": "r²SCAN", "program": "dft", "energy_above_hull_meV_per_atom": 0, "magnetic_order": "none"}, "notes_on_the_results": {"notes": ["Where the asymmetry is near 1, Vzz's sign and axis say little."]}, "run_times": {"this_property": ["r²SCAN single point with electric field gradients (12 atoms, 200 k-points): 27 s on 4 vCPUs (Intel Xeon)."]}}